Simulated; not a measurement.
{"formula": "LaPS", "space_group": "Pnma", "property": "band gap", "method": {"name": "HSE06, without phonons or spin–orbit coupling, but for the values that name the coupling", "program": "dft"}, "notes": ["HSE06's band edges were sought on its k-mesh, at points where the ground state's bands lie at or near their edges, and where its own levels pointed to a narrower gap. So a place that symmetry doesn't fix is usually taken from those bands, and is only rough.", "Coordinates of k are in the reciprocal axes of the conventional cell."], "caution": "The crystal's structure or ground state is in some doubt; see the notes after the results.", "values": {"band_gap_eV": 0.73, "gap_type": "indirect", "valence_top_at": "near k = (0.45, 0, 0)", "conduction_bottom_at": "Γ", "least_direct_gap_eV": 1.29, "least_direct_gap_at": "near k = (0.48, 0, 0)", "band_gap_with_spin_orbit_eV": 0.73}, "structure": {"cell": {"a": 5.737, "b": 5.636, "c": 17.341}, "sites": [["La", "4c", 0.0162, 0.25, 0.1374], ["La", "4c", 0.4831, 0.25, 0.8503], ["P", "8d", 0.1878, 0.0498, 0.503], ["S", "4c", 0.0143, 0.25, 0.311], ["S", "4c", 0.4877, 0.25, 0.6801]], "relaxed_in": "r²SCAN", "starting_structure": "a calculated one from the Materials Project"}, "ground_state": {"method": "r²SCAN", "program": "dft", "energy_above_hull_meV_per_atom": 0, "band_gap_eV": 0.49, "magnetic_order": "none"}, "notes_on_the_results": {"notes": ["Spin–orbit coupling doesn't change the gap in r²SCAN on this structure, and so is taken not to change HSE06's.", "The remaining notes are on the crystal's structure and ground state.", "Learned potentials relaxed some other structures of this formula and put them higher, and DFT didn't calculate them, so one may still be lower."], "on_the_method": {"known_error": "In our tests on 27 semiconductors to which it gave under 1 eV, HSE06 missed the measured gap by 0.2 eV on average."}}, "run_times": {"this_property": ["HSE06 single point with band energies (24 atoms, 18 k-points, bands at 5 k-points): 1.9 min on 32 vCPUs (AMD EPYC).", "r²SCAN+SOC single point with band energies (24 atoms, 32 k-points, with a search for the band edges): 18 min on 16 vCPUs (AMD EPYC).", "Together these used 5.7 vCPU-hours.", "Of these, the runs added for a study of the band edges with spin–orbit coupling used 4.7 vCPU-hours."]}}